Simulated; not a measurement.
{"formula": "ZrAg", "space_group": "P4/nmm", "property": "optical response and colour of a metal", "method": {"name": "r²SCAN", "program": "dft", "known_error": "In our tests on 21 metals, its reflectance near 633 nm missed the measured one by 4 percentage points in the median, but by 19 to 28 in copper, TiN and AuAl₂, and in an earlier test by 38 in VN."}, "notes": ["The spectrum is that of independent particles, without local fields or spin–orbit coupling. The free electrons' damping isn't calculated, but taken as 0.1 eV. The transitions between bands are smeared by 0.1 eV, and their lifetimes, which would smooth peaks and dips, are left out.", "A reflectance is a flat surface's at normal incidence, and the colour is that of its mirror reflection in daylight. They and ε are means over polarisations. The film is free-standing and has that mean ε, and the sunlight is AM1.5G. The sphere is far smaller than the wavelength, and a value for a range is a mean over photon energy.", "r²SCAN puts the filled d bands of Ag too high, so any transitions from them begin too low, in a true metal by some tenths of an eV.", "The lowest plasmon is taken as the first energy at which ε₁ rises through zero with an ε₂ under 2, or under 5 if that zero is sharp. The strongest peak of energy loss can lie far higher. Over 8 eV ε₁ often grazes zero, so the plasmon can be many eV wide, and another zero could have counted. Its energy hasn't been tested against measurement."], "values": {"unscreened_plasma_energy_of_free_electrons_eV": 4.48, "least_unscreened_plasma_energy_over_polarisations_eV": 4.19, "polarisation_of_plasmon_and_onset": "none, as they are those of the mean ε", "lowest_plasmon_eV": 12.72, "interband_onset_eV": null, "reflectance_percent": {"450 nm": 65, "550 nm": 55, "633 nm": 56, "650 nm": 56}, "permittivity_at_633_nm": {"ε1": 3.7, "ε2": 27}, "interband_ε2": {"0.5 eV": 5.5, "0.75 eV": 8.6, "1 eV": 21, "1.25 eV": 25, "1.5 eV": 28, "2 eV": 26, "3 eV": 11, "5 eV": 7.2}, "colour_CIELAB": {"L*": 80, "a*": 3, "b*": -7, "C*": 8}, "sunlight_absorbed_by_an_opaque_piece_percent": 43, "daylight_through_a_10_nm_film_percent": 17, "width_of_hyperbolic_range_eV": 0.0, "absorption_of_a_small_sphere_in_water_um2_per_um3": {"400 to 700 nm": 12, "700 to 1350 nm": 4.1}, "mean_interband_ε2_from_800_to_2500_nm": 18}, "structure": {"origin_choice": 2, "cell": {"a": 3.48, "c": 6.607}, "sites": [["Zr", "2c", 0.25, 0.25, 0.1443], ["Ag", "2c", 0.25, 0.25, 0.6128]], "relaxed_in": "r²SCAN", "starting_structure": "a measured one from the Crystallography Open Database"}, "ground_state": {"method": "r²SCAN", "program": "dft", "energy_above_hull_meV_per_atom": 0, "magnetic_order": "none"}, "notes_on_the_results": {"notes": ["The free electrons' plasma energy is 4.48 eV (4.6 across c and 4.2 along c). The mean ε₁ first rises through zero at 0.76 eV, but with an ε₂ of 13 that is too damped to count as a plasmon. The lowest zero that is sharp, or has little loss, is the plasmon at 12.72 eV.", "Up to 8 eV, the mean ε₂ of the transitions between bands has local peaks of 28 at 1.6 eV, 30 at 2.5 eV and 8.3 at 6.2 eV. It is already over 1 at 0.3 eV, the lowest energy that is looked at, so no onset is given. A clear window, in which it stays under 1 just above the plasmon, is looked for only where the plasmon lies under 5 eV.", "At 633 nm, by axis, ε is 5.9 + 26i across c and −0.62 + 30i along c. Depending on the polarisation, it reflects 55% across c and 60% along c, a contrast of 6 points by the unrounded values.", "The absorption of a small sphere of it in water has no strong, clear peak between 0.5 and 5 eV, but rises to 69 μm² per μm³ by 5 eV. The sphere's plasmon needs ε₁ near −3.5 and a small ε₂.", "From 1.95 eV to 2.45 eV, ε₁ is negative for one polarisation and positive for another, and that is the widest of several such stretches. But to count as hyperbolic it has to be larger in size than ε₂ in both, and no such range is 0.05 eV wide. Within that stretch it comes nearest at 2.12 eV, where ε is 4.2 + 25i across c and −3.3 + 23i along c."]}, "run_times": {"this_property": ["r²SCAN single point with independent-particle optics (4 atoms, 810 k-points, 34 empty bands): 2.1 min on 4 vCPUs (AMD EPYC)."]}}